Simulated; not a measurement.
{"formula": "YSF", "space_group": "Pnma", "property": "phonon spectrum", "method": {"name": "harmonic phonons by finite displacements in r²SCAN", "program": "The DFT code for the forces and phonopy 4.13 for the interpolation, with our own scripts for the force constants and sums", "known_error": "In our tests of r²SCAN on insulators without moments, the highest optical frequency at Γ, without any longitudinal shift, was typically 1.3% from the measured one (91 crystals) and the entropy at 298 K 1.2% (62), with nine in ten within about 6 and 4%, but one soft polar mode was 30% too low."}, "notes": ["The force constants are from frozen waves at 10 distinct wavevectors, on a superlattice that is at least 13 Å across.", "The LO–TO splitting is from Born charges and ε∞ found by perturbation theory with r²SCAN.", "The sums over the modes are given whether or not the crystal survives to each temperature, and leave out anharmonicity and thermal expansion.", "An instability between the calculated wavevectors could be missed, as could a weak one to a uniform strain.", "The Debye temperature is that of a Debye spectrum with the same mean frequency, and can lie far from the usual one, which rests on the sound waves.", "A negative frequency is an imaginary one.", "Wavevectors q are in the reciprocal axes of the conventional cell.", "The remaining notes are on the crystal's structure and ground state.", "The gap in r²SCAN is typically 20 to 30% too narrow, by our tests."], "caution": "Some of these results are doubtful; see the notes after them.", "values": {"has_imaginary_modes": false, "highest_frequency_cm-1": 477, "optical_frequencies_at_gamma_cm-1": [35, 77, 90, 92, 94, 105, 109, 127, 131, 154, 160, 171, 186, 188, 188, 190, 197, 217, 223, 236, 266, 266, 298, 308, 309, 315, 317, 338, 368, 371, 405, 465, 466], "frequencies_at_zone_boundary_cm-1": {"q = (1/2, 0, 0)": [25, 25, 44, 44, 66, 66, 89, 89, 117, 117, 119, 119, 166, 166, 180, 180, 188, 188, 188, 188, 229, 229, 266, 266, 290, 290, 309, 309, 316, 316, 370, 370, 414, 414, 465, 465], "q = (1/2, 0, 1/2)": [61, 61, 64, 64, 89, 89, 119, 119, 148, 148, 160, 160, 176, 176, 180, 180, 187, 187, 190, 190, 253, 253, 264, 264, 298, 298, 308, 308, 351, 351, 369, 369, 378, 378, 465, 465], "q = (0, 0, 1/2)": [63, 63, 64, 64, 88, 88, 120, 120, 131, 131, 175, 175, 178, 178, 181, 181, 186, 186, 201, 201, 226, 226, 279, 279, 298, 298, 308, 308, 354, 354, 369, 369, 374, 374, 465, 465], "q = (0, 1/2, 0)": [83, 83, 94, 94, 114, 114, 131, 131, 141, 141, 141, 141, 178, 178, 195, 195, 205, 205, 212, 212, 233, 233, 247, 247, 282, 282, 286, 286, 293, 293, 296, 296, 449, 449, 449, 449], "q = (1/2, 1/2, 0)": [89, 89, 89, 89, 121, 121, 121, 121, 142, 142, 142, 142, 186, 186, 186, 186, 208, 208, 208, 208, 241, 241, 241, 241, 284, 284, 284, 284, 295, 295, 295, 295, 449, 449, 449, 449], "q = (1/2, 1/2, 1/2)": [115, 115, 115, 115, 131, 131, 131, 131, 173, 173, 173, 173, 195, 195, 195, 195, 202, 202, 202, 202, 243, 243, 243, 243, 288, 288, 288, 288, 322, 322, 322, 322, 447, 447, 447, 447], "q = (0, 1/2, 1/2)": [117, 117, 117, 117, 126, 126, 130, 130, 168, 168, 188, 188, 188, 188, 198, 198, 199, 199, 204, 204, 234, 234, 250, 250, 286, 286, 291, 291, 320, 320, 323, 323, 447, 447, 447, 447]}, "dispersion_cm-1": {"(ζ, 0, 0)": {"ζ = 0": [0, 0, 0, 35, 77, 90, 92, 94, 105, 109, 127, 131, 154, 160, 171, 186, 188, 188, 190, 197, 223, 236, 266, 266, 281, 298, 308, 309, 315, 317, 368, 371, 405, 422, 465, 466], "ζ = 1/4*": [13, 23, 32, 34, 64, 88, 89, 96, 104, 110, 125, 127, 162, 164, 169, 187, 188, 188, 189, 193, 225, 233, 266, 266, 284, 296, 308, 309, 315, 316, 369, 371, 408, 420, 465, 466], "ζ = 1/2": [25, 25, 44, 44, 66, 66, 89, 89, 117, 117, 119, 119, 166, 166, 180, 180, 188, 188, 188, 188, 229, 229, 266, 266, 290, 290, 309, 309, 316, 316, 370, 370, 414, 414, 465, 465]}, "(0, ζ, 0)": {"ζ = 0": [0, 0, 0, 35, 77, 90, 92, 94, 105, 109, 127, 131, 154, 171, 186, 188, 188, 190, 197, 209, 217, 223, 236, 266, 266, 298, 309, 315, 317, 338, 368, 371, 405, 409, 465, 466], "ζ = 1/4*": [68, 73, 79, 95, 95, 95, 100, 106, 121, 123, 150, 164, 174, 177, 182, 182, 199, 206, 210, 212, 212, 225, 235, 237, 277, 281, 302, 306, 313, 314, 328, 329, 410, 435, 462, 476], "ζ = 1/2": [83, 83, 94, 94, 114, 114, 131, 131, 141, 141, 141, 141, 178, 178, 195, 195, 205, 205, 212, 212, 233, 233, 247, 247, 282, 282, 286, 286, 293, 293, 296, 296, 449, 449, 449, 449]}, "(0, 0, ζ)": {"ζ = 0": [0, 0, 0, 35, 77, 90, 92, 94, 105, 109, 127, 131, 154, 160, 171, 186, 188, 190, 196, 197, 217, 223, 236, 266, 298, 308, 309, 315, 317, 338, 368, 371, 402, 412, 465, 466], "ζ = 1/4*": [-8, 37, 74, 75, 92, 92, 93, 102, 120, 130, 135, 162, 165, 167, 173, 184, 187, 188, 198, 198, 217, 222, 252, 273, 281, 307, 308, 310, 343, 352, 368, 370, 392, 400, 464, 465], "ζ = 1/2": [63, 63, 64, 64, 88, 88, 120, 120, 131, 131, 175, 175, 178, 178, 181, 181, 186, 186, 201, 201, 226, 226, 279, 279, 298, 298, 308, 308, 354, 354, 369, 369, 374, 374, 465, 465]}}, "density_of_states": {"bin_width_cm-1": 25, "percent_of_modes": [0, 1, 3, 7, 9, 7, 8, 14, 9, 7, 2, 9, 7, 4, 3, 2, 2, 2, 5, 0]}, "mean_frequency_cm-1": 226, "mean_frequency_by_element_cm-1": {"Y": 165, "S": 230, "F": 282}, "debye_temperature_of_the_mean_frequency_K": 433, "widest_gap_cm-1": 0, "zero_point_energy_meV_per_atom": 41.9, "vibrational_free_energy_meV_per_atom": {"50 K": 42, "100 K": 39, "200 K": 25, "298 K": 1, "600 K": -113, "1000 K": -323}, "vibrational_entropy_J_per_K_mol_atoms": {"50 K": 2.1, "100 K": 7.8, "200 K": 19.1, "298 K": 27.5, "600 K": 43.9, "1000 K": 56.4}, "isochoric_heat_capacity_J_per_K_mol_atoms": {"50 K": 4.7, "100 K": 12.3, "200 K": 19.7, "298 K": 22.3, "600 K": 24.2, "1000 K": 24.7}, "isochoric_specific_heat_at_298_K_J_per_g_K": 0.477, "mean_on_site_force_constant_N_per_m": {"Y": 171, "S": 111, "F": 109}, "rms_displacement_along_one_axis_at_298_K_Å": null, "rms_displacement_along_one_axis_at_0_K_Å": null, "rms_displacement_by_axis_at_298_K_Å": null}, "structure": {"cell": {"a": 11.446, "b": 4.02, "c": 5.347}, "sites": [["Y", "4c", 0.1467, 0.25, 0.0271], ["S", "4c", 0.1803, 0.25, 0.5269], ["F", "4c", 0.446, 0.25, 0.5546]], "relaxed_in": "r²SCAN", "starting_structure": "a calculated one from the Open Quantum Materials Database"}, "ground_state": {"method": "r²SCAN", "program": "dft", "energy_above_hull_meV_per_atom": 30, "magnetic_order": "none"}, "notes_on_the_results": {"notes": ["No mode is imaginary at the wavevectors that were calculated. Between them the interpolation dips to 17i cm⁻¹ in a few modes, which is probably its own error. Calculated directly at q = (0, 0, 1/5), where it gave 17i, the lowest mode is 26 cm⁻¹.", "The optical frequencies at Γ are without the shift of the longitudinal modes, which takes none above the highest.", "The zone's boundary is listed only where a wave doubles the cell. The softest mode there has 66% of its kinetic energy on Y, 23% on S and 11% on F, and moves the atoms mostly along c.", "The spectrum has no gap wider than 6 cm⁻¹.", "The displacements are unsettled and may be far off, and the sums at 50 to 200 K are less sure than the rest, since they rest on the longest waves, which the interpolation makes too soft.", "The dispersion's lines are in the reciprocal axes of the conventional cell, and run from Γ up to the wave that doubles the primitive cell. A point with * is interpolated, which is least sure for the lowest branches, and can make a real mode imaginary. At ζ = 0 the longitudinal modes have their shift for that direction. Here the interpolation may well make the lowest modes too soft.", "The remaining notes are on the crystal's structure and ground state.", "The crystal lies 30 meV per atom above another structure of this formula, one from the Materials Project in space group P4/nmm."]}, "run_times": {"this_property": ["r²SCAN single point, 14 runs (12 atoms): from 13 s (50 k-points) to 29 s (64 k-points) on 4 vCPUs (Intel Xeon), summing to 6.1 min.", "r²SCAN single point, 62 runs: from 6 s (24 atoms, 32 k-points) to 44 s (48 atoms, 16 k-points) on 16 vCPUs, summing to 22 min.", "r²SCAN DFPT permittivity and Born charges with their ground state (12 atoms, 40 k-points, further k-points of its own for the field's response): 29 s on 16 vCPUs (Intel Xeon).", "phonopy, phonon spectrum and thermal properties from given force constants (12 atoms): 3 s on 4 vCPUs (AMD EPYC).", "phonopy, phonon density of states from given force constants (12 atoms): 2 s on 4 vCPUs (AMD EPYC).", "phonopy, phonon dispersion from given force constants (12 atoms): 2 s on 4 vCPUs (AMD EPYC).", "Together these used 6.3 vCPU-hours."]}}